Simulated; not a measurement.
{"formula": "K3Tl3ZrO8", "space_group": "R-3m", "property": "orbital make-up of the electronic states", "method": {"name": "r²SCAN, with Löwdin's projections of the states", "program": "our DFT code", "known_error": "In our tests on 61 crystals, our DFT code and VASP agreed within 0.05 eV on a centre and 1 point on a share nine times in ten, but another choice of orbitals often changes a share by 10 to 60% of itself, and typically moves a centre by 0.1 eV, or by 0.3 for an early metal's d and 0.7 for a metal's p."}, "notes": ["Our DFT code projects the states on free atoms' orbitals, made orthogonal by Löwdin's method, and our own script averages over energy, so counts and shares are approximate.", "A shell's centre is the mean energy of the middle 80% of its filled states, over all its element's atoms, and its marks are the means around their 10% and 90% points. Its count includes its share of the bonds, so a formally empty shell has one too.", "What a shell has below the lowest energy that is counted, as in the 2s bands of N, O and F, is left out, so its count can be short.", "Energies are from the valence-band top, and states are counted down to −12 eV, or −17 for K 3p and Tl 6s. A shell may have gaps between its marks, so its centre is a mean and needn't be a level. Weight in a distant band can pull a mark far out, and the centre too.", "The shares of the highest filled and the lowest empty state are means over any states that are degenerate with them. Those within 0.3 eV can differ, since a flatter band nearby can outweigh that state.", "The rest of the states lies in shells that aren't named, such as most elements' outer s, or in no orbital, as between the atoms. At the lowest empty state it is so large that the named shells are a poor description. Most metals' empty p shells aren't projected on, so their neighbours' counts and shares take in part of that weight.", "These states are calculated without spin–orbit coupling, which would split Tl 6p.", "The remaining notes are on the crystal's structure and ground state.", "The gap in r²SCAN is typically 20 to 30% too narrow, by our tests."], "structure": {"cell": {"a": 6.751, "c": 18.828}, "sites": [["K", "9d", 0.5, 0, 0.5], ["Tl", "9e", 0.5, 0, 0], ["Zr", "3a", 0, 0, 0], ["O", "6c", 0, 0, 0.2717], ["O", "18h", 0.1533, 0.8467, 0.0612]], "relaxed_in": "r²SCAN", "starting_structure": "a calculated one from the Alexandria database"}, "values": {"filled_shells": {"K 3p": {"electrons_per_atom": 5.9, "centre_eV": -12.21, "lower_mark_eV": -12.6, "upper_mark_eV": -12.0}, "Tl 6s": {"electrons_per_atom": 0.8, "centre_eV": -5.08, "lower_mark_eV": -6.0, "upper_mark_eV": -4.6}, "Tl 6p": {"electrons_per_atom": 0.7, "centre_eV": -2.63, "lower_mark_eV": -4.1, "upper_mark_eV": -1.4}, "Zr 4d": {"electrons_per_atom": 1.7, "centre_eV": -2.7, "lower_mark_eV": -4.8, "upper_mark_eV": -1.3}, "O 2p": {"electrons_per_atom": 5.0, "centre_eV": -1.62, "lower_mark_eV": -4.1, "upper_mark_eV": -0.4}}, "shares_within_0.3_eV_of_the_valence_band_top_percent": {"O 2p": 93, "the rest": 6}, "shares_within_0.3_eV_of_the_conduction_band_bottom_percent": {"Tl 6s": 28, "O 2p": 28, "Zr 4d": 7, "Tl 6p": 1, "the rest": 37}, "shares_of_the_highest_filled_state_percent": {"O 2p": 94, "the rest": 6}, "shares_of_the_lowest_empty_state_percent": {"Tl 6s": 28, "O 2p": 24, "Zr 4d": 7, "the rest": 42}}, "ground_state": {"method": "r²SCAN", "program": "our DFT code", "energy_above_hull_meV_per_atom": 60, "magnetic_order": "none"}, "notes_on_the_results": {"notes": ["The highest energy at which K 3p holds most of the states is −11.95 eV, and the next band begins 1.60 eV above that."]}, "run_times": {"this_property": ["Our DFT code, r²SCAN single point with density of states (15 atoms, 5×5×5 k-mesh, 10×10×10 k-mesh for the density of states): 17 s on 16 vCPUs (Intel Xeon)."]}}